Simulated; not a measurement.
{"material": "monolayer MoS₂ on NiSi₂(111)", "family": "contacts to monolayer semiconductors", "design": {"channel": "MoS2", "contact": "NiSi2", "face": null}, "system": "monolayer MoS₂ on NiSi₂(111)", "channel": "MoS₂", "contact": "NiSi₂", "contact_structure": "fluorite", "contact_face": "(111)", "method": "One unstrained sheet on a slab of the contact, relaxed in r²SCAN+rVV10 by our DFT code, with 0.1 eV of Gaussian smearing, from a structure that the learned potential PET-MAD had chosen and relaxed. The free sheet's HSE06 band edges, with spin–orbit shifts from r²SCAN in VASP, are placed by the electrostatic potential at the sheet's innermost atoms. The values are the cells' weighted mean.", "check_against_measurements": {"summary": "Against published spectra of 18 monolayers on clean conductors (such as those of Bruix et al.), hole barriers were 0.20 eV off (root mean square, and 0.64 at worst), and the change from one channel to another 0.13 eV off, while three monolayer transistors' electron barriers (Xing et al. and Liu et al.) were 0.16 to 0.63 eV under the calculated ones. The change from one contact to another is much less sure: in those spectra it was 0.23 eV off, no better than predicting no change (0.20), and in devices, mostly of thicker flakes that were calculated as one sheet, it was 0.34 eV off against 0.42, a gain that rests on one laboratory's series, with only 5 of 14 large calculated changes measured at half their size or more. One more measured contact gave no result, as its relaxation didn't settle. A later comparison, with one spectrum each of MoSSe, WSSe, PtTe₂, phosphorene, arsenene and PbI₂ (such as that of Sakano et al.), was worse: their hole barriers were 0.38 eV off (0.73 for phosphorene), and a change of channel 0.41 eV, against 0.73 for predicting none. Beyond those, only the dichalcogenides of Mo and W, PtSe₂, InSe and GaSe were compared. The other properties, the metallic compounds and most of the other contacts weren't.", "properties": {"electron barrier": {"bar": "missed, with an error of 0.23 eV in a change of contact in spectra, against 0.20 for predicting no change, though it met the bar in devices and, over all the spectra, for a change of channel", "least_change_taken_as_resolved": "0.45 eV"}, "hole barrier": {"bar": "missed, with an error of 0.23 eV in a change of contact in spectra, against 0.20 for predicting no change, though it met the bar in devices and, over all the spectra, for a change of channel", "least_change_taken_as_resolved": "0.45 eV"}}, "failed": {"a barrier's change between two contacts, against spectra": "an error in a change of 0.23 eV, against a bar of 0.40 and 0.20 for predicting no change, though it beat that against devices"}}, "limits": "This is an ideal, clean and static contact to an undoped sheet, unlike a metal that is evaporated straight onto one. The free sheet's edges are moved rigidly, which leaves out the contact's screening of the gap and the mixing of their states. Barriers read from transistors can be far lower. Only pure Fe, Co and Ni have spin, and no charge density wave is looked for, though a contact's free top layer can relax into one. The sheet can shift one thin slab's work function by up to about 0.3 eV.", "definitions": "The electron barrier is the sheet's conduction edge less the Fermi level, and the hole barrier the Fermi level less its valence edge. The spacing is between the two facing planes of atoms. The work of separation parts the two without letting either relax.", "free_sheet": {"structure": "2H", "lattice_A": [3.172, 3.172], "ionisation_energy_eV": 6.305, "electron_affinity_eV": 4.228}, "values": {"electron_barrier_eV": 0.531, "hole_barrier_eV": 1.547, "work_function_of_slab_underside_eV": 4.672, "vacuum_level_change_on_adding_sheet_eV": 0.093, "rigid_work_of_separation_J_per_m2": 0.373, "spacing_between_outer_planes_A": 3.048}, "cells": [{"contact_thickness": "9 planes", "contact_strains": [0.0031, 0.0031], "area_A2": 113.3, "weight": 0.5, "values": {"electron_barrier_eV": 0.508, "hole_barrier_eV": 1.569, "work_function_of_slab_underside_eV": 4.654, "vacuum_level_change_on_adding_sheet_eV": 0.088, "rigid_work_of_separation_J_per_m2": 0.37, "spacing_between_outer_planes_A": 3.05}, "largest_force_eV_per_A": 0.006, "structure_from_learned_potential": {"cell_A": [[-3.172, 10.989, 0.0], [-7.931, -8.242, 0.0], [0.0, 0.0, 27.953]], "symbols": ["Mo", "S", "S", "Mo", "S", "S", "Mo", "S", "S", "Mo", "S", "S", "Mo", "S", "S", "Mo", "S", "S", "Mo", "S", "S", "Mo", "S", "S", "Mo", "S", "S", "Mo", "S", "S", "Mo", "S", "S", "Mo", "S", "S", "Mo", "S", "S", "Si", "Si", "Si", "Si", "Si", "Si", "Si", "Si", "Si", "Ni", "Ni", "Ni", "Ni", "Ni", "Ni", "Ni", "Ni", "Ni", "Si", "Si", "Si", "Si", "Si", "Si", "Si", "Si", "Si", "Si", "Si", "Si", "Si", "Si", "Si", "Si", "Si", "Si", "Ni", "Ni", "Ni", "Ni", "Ni", "Ni", "Ni", "Ni", "Ni", "Si", "Si", "Si", "Si", "Si", "Si", "Si", "Si", "Si", "Si", "Si", "Si", "Si", "Si", "Si", "Si", "Si", "Si", "Ni", "Ni", "Ni", "Ni", "Ni", "Ni", "Ni", "Ni", "Ni", "Si", "Si", "Si", "Si", "Si", "Si", "Si", "Si", "Si"], "positions_A": [[-10.05, 1.058, 19.375], [-10.049, 2.892, 20.934], [-10.056, 2.889, 17.821], [-11.638, 3.808, 19.381], [-11.632, 5.643, 20.937], [-11.648, 5.643, 17.827], [-13.227, 6.555, 19.386], [-13.225, 8.39, 20.938], [-13.228, 8.384, 17.825], [-8.465, 3.805, 19.37], [-8.467, 5.639, 20.928], [-8.463, 5.636, 17.814], [-10.051, 6.554, 19.366], [-10.053, 8.38, 20.934], [-10.045, 8.394, 17.822], [-11.638, 9.3, 19.376], [-11.642, 11.13, 20.939], [-11.631, 11.13, 17.826], [-6.878, 6.554, 19.368], [-6.878, 8.38, 20.938], [-6.87, 8.395, 17.826], [-8.462, 9.301, 19.384], [-8.469, 11.128, 20.953], [-8.457, 11.137, 17.843], [-10.05, 12.045, 19.39], [-10.059, 13.883, 20.942], [-10.046, 13.868, 17.831], [-3.708, 6.555, 19.376], [-3.704, 8.385, 20.937], [-3.706, 8.39, 17.822], [-5.29, 9.304, 19.384], [-5.287, 11.132, 20.95], [-5.298, 11.141, 17.84], [-6.879, 12.049, 19.402], [-6.881, 13.886, 20.953], [-6.882, 13.875, 17.843], [-8.467, 14.795, 19.387], [-8.47, 16.633, 20.936], [-8.462, 16.621, 17.823], [-2.117, 7.329, 14.672], [-4.762, 4.586, 14.667], [-1.058, 3.667, 14.665], [-7.406, 1.834, 14.665], [-3.701, 0.918, 14.65], [0.004, 0.002, 14.67], [-6.348, -1.834, 14.668], [-5.817, 8.242, 14.67], [-8.461, 5.498, 14.665], [-3.174, 3.056, 13.913], [-5.824, 0.302, 13.913], [-2.113, -0.615, 13.912], [-8.465, -2.444, 13.909], [-4.766, -3.362, 13.91], [-4.233, 6.719, 13.909], [-7.399, -6.106, 13.91], [-6.88, 3.975, 13.911], [-9.518, 1.219, 13.909], [-2.65, 5.194, 13.203], [-5.292, 2.444, 13.208], [-1.587, 1.527, 13.206], [-7.937, -0.308, 13.203], [-4.232, -1.221, 13.206], [-3.701, 8.853, 13.202], [-6.881, -3.967, 13.204], [-6.345, 6.11, 13.204], [-8.99, 3.354, 13.203], [-9.517, 1.221, 11.613], [-4.23, 6.716, 11.613], [-8.46, -2.442, 11.613], [-6.873, 3.968, 11.613], [-3.172, 3.052, 11.613], [-7.402, -6.105, 11.613], [-5.816, 0.305, 11.613], [-2.115, -0.61, 11.613], [-4.758, -3.358, 11.613], [-2.644, 5.189, 10.842], [-5.287, 2.442, 10.842], [-1.586, 1.526, 10.842], [-7.931, -0.305, 10.842], [-4.23, -1.221, 10.842], [-3.701, 8.852, 10.842], [-6.873, -3.968, 10.842], [-6.345, 6.105, 10.842], [-8.988, 3.358, 10.842], [-2.115, 7.326, 10.059], [-4.758, 4.579, 10.059], [-1.057, 3.663, 10.059], [-7.402, 1.832, 10.059], [-3.701, 0.916, 10.059], [0.0, 0.0, 10.059], [-6.345, -1.832, 10.059], [-5.816, 8.242, 10.059], [-8.46, 5.495, 10.059], [-8.988, 3.358, 8.476], [-3.701, 8.852, 8.476], [-7.931, -0.305, 8.476], [-6.345, 6.105, 8.476], [-2.644, 5.189, 8.476], [-6.873, -3.968, 8.476], [-5.287, 2.442, 8.476], [-1.586, 1.526, 8.476], [-4.23, -1.221, 8.476], [-2.115, 7.326, 7.755], [-4.758, 4.579, 7.755], [-1.057, 3.663, 7.755], [-7.402, 1.832, 7.755], [-3.701, 0.916, 7.755], [0.0, 0.0, 7.755], [-6.345, -1.832, 7.755], [-5.816, 8.242, 7.755], [-8.46, 5.495, 7.755], [-9.517, 1.221, 7.0], [-4.23, 6.716, 7.0], [-8.46, -2.442, 7.0], [-6.873, 3.968, 7.0], [-3.172, 3.052, 7.0], [-7.402, -6.105, 7.0], [-5.816, 0.305, 7.0], [-2.115, -0.61, 7.0], [-4.758, -3.358, 7.0]]}, "structure_after_dft": {"cell_A": [[-3.172, 10.989, 0.0], [-7.931, -8.242, 0.0], [0.0, 0.0, 27.953]], "symbols": ["Mo", "S", "S", "Mo", "S", "S", "Mo", "S", "S", "Mo", "S", "S", "Mo", "S", "S", "Mo", "S", "S", "Mo", "S", "S", "Mo", "S", "S", "Mo", "S", "S", "Mo", "S", "S", "Mo", "S", "S", "Mo", "S", "S", "Mo", "S", "S", "Si", "Si", "Si", "Si", "Si", "Si", "Si", "Si", "Si", "Ni", "Ni", "Ni", "Ni", "Ni", "Ni", "Ni", "Ni", "Ni", "Si", "Si", "Si", "Si", "Si", "Si", "Si", "Si", "Si", "Si", "Si", "Si", "Si", "Si", "Si", "Si", "Si", "Si", "Ni", "Ni", "Ni", "Ni", "Ni", "Ni", "Ni", "Ni", "Ni", "Si", "Si", "Si", "Si", "Si", "Si", "Si", "Si", "Si", "Si", "Si", "Si", "Si", "Si", "Si", "Si", "Si", "Si", "Ni", "Ni", "Ni", "Ni", "Ni", "Ni", "Ni", "Ni", "Ni", "Si", "Si", "Si", "Si", "Si", "Si", "Si", "Si", "Si"], "positions_A": [[-10.044, 1.061, 19.239], [-10.043, 2.886, 20.808], [-10.044, 2.899, 17.693], [-11.633, 3.809, 19.262], [-11.635, 5.642, 20.818], [-11.642, 5.64, 17.707], [-13.226, 6.556, 19.262], [-13.226, 8.396, 20.802], [-13.228, 8.38, 17.682], [-8.457, 3.809, 19.259], [-8.461, 5.643, 20.814], [-8.462, 5.641, 17.706], [-10.051, 6.556, 19.259], [-10.058, 8.388, 20.812], [-10.045, 8.387, 17.699], [-11.638, 9.301, 19.243], [-11.641, 11.13, 20.803], [-11.622, 11.132, 17.683], [-6.876, 6.563, 19.257], [-6.872, 8.392, 20.816], [-6.877, 8.4, 17.704], [-8.464, 9.307, 19.266], [-8.466, 11.133, 20.828], [-8.456, 11.138, 17.714], [-10.046, 12.049, 19.264], [-10.049, 13.883, 20.82], [-10.04, 13.878, 17.708], [-3.706, 6.561, 19.239], [-3.697, 8.39, 20.798], [-3.706, 8.398, 17.677], [-5.288, 9.31, 19.256], [-5.282, 11.134, 20.824], [-5.294, 11.146, 17.708], [-6.876, 12.053, 19.279], [-6.877, 13.89, 20.828], [-6.882, 13.877, 17.713], [-8.462, 14.801, 19.267], [-8.459, 16.642, 20.81], [-8.469, 16.629, 17.694], [-2.115, 7.327, 14.657], [-4.76, 4.584, 14.647], [-1.053, 3.669, 14.647], [-7.409, 1.831, 14.647], [-3.699, 0.916, 14.639], [0.004, 0.0, 14.651], [-6.345, -1.836, 14.648], [-5.812, 8.237, 14.65], [-8.46, 5.496, 14.651], [-3.167, 3.057, 13.946], [-5.821, 0.306, 13.946], [-2.112, -0.617, 13.945], [-8.458, -2.438, 13.943], [-4.759, -3.361, 13.944], [-4.226, 6.715, 13.942], [-7.398, -6.104, 13.944], [-6.875, 3.973, 13.945], [-9.52, 1.222, 13.942], [-2.641, 5.193, 13.252], [-5.287, 2.444, 13.258], [-1.584, 1.525, 13.257], [-7.935, -0.304, 13.252], [-4.23, -1.222, 13.257], [-3.699, 8.85, 13.25], [-6.874, -3.967, 13.254], [-6.342, 6.106, 13.254], [-8.989, 3.357, 13.254], [-9.517, 1.221, 11.664], [-4.23, 6.716, 11.664], [-8.46, -2.442, 11.664], [-6.873, 3.968, 11.664], [-3.172, 3.052, 11.664], [-7.402, -6.105, 11.664], [-5.816, 0.305, 11.664], [-2.115, -0.61, 11.664], [-4.758, -3.358, 11.664], [-2.644, 5.189, 10.89], [-5.287, 2.442, 10.89], [-1.586, 1.526, 10.89], [-7.931, -0.305, 10.89], [-4.23, -1.221, 10.89], [-3.701, 8.852, 10.89], [-6.873, -3.968, 10.89], [-6.345, 6.105, 10.89], [-8.988, 3.358, 10.89], [-2.115, 7.326, 10.126], [-4.758, 4.579, 10.126], [-1.057, 3.663, 10.126], [-7.402, 1.832, 10.126], [-3.701, 0.916, 10.126], [0.0, 0.0, 10.126], [-6.345, -1.832, 10.126], [-5.816, 8.242, 10.126], [-8.46, 5.495, 10.126], [-8.988, 3.358, 8.537], [-3.701, 8.852, 8.537], [-7.931, -0.305, 8.537], [-6.345, 6.105, 8.537], [-2.644, 5.189, 8.537], [-6.873, -3.968, 8.537], [-5.287, 2.442, 8.537], [-1.586, 1.526, 8.537], [-4.23, -1.221, 8.537], [-2.115, 7.326, 7.838], [-4.758, 4.579, 7.838], [-1.057, 3.663, 7.838], [-7.402, 1.832, 7.838], [-3.701, 0.916, 7.838], [0.0, 0.0, 7.838], [-6.345, -1.832, 7.838], [-5.816, 8.242, 7.838], [-8.46, 5.495, 7.838], [-9.517, 1.221, 7.152], [-4.23, 6.716, 7.152], [-8.46, -2.442, 7.152], [-6.873, 3.968, 7.152], [-3.172, 3.052, 7.152], [-7.402, -6.105, 7.152], [-5.816, 0.305, 7.152], [-2.115, -0.61, 7.152], [-4.758, -3.358, 7.152]]}}, {"contact_thickness": "12 planes", "contact_strains": [0.0031, 0.0031], "area_A2": 113.3, "weight": 0.5, "values": {"electron_barrier_eV": 0.553, "hole_barrier_eV": 1.525, "work_function_of_slab_underside_eV": 4.689, "vacuum_level_change_on_adding_sheet_eV": 0.098, "rigid_work_of_separation_J_per_m2": 0.375, "spacing_between_outer_planes_A": 3.045}, "largest_force_eV_per_A": 0.018, "structure_from_learned_potential": {"cell_A": [[-3.172, 10.989, 0.0], [-7.931, -8.242, 0.0], [0.0, 0.0, 31.049]], "symbols": ["Mo", "S", "S", "Mo", "S", "S", "Mo", "S", "S", "Mo", "S", "S", "Mo", "S", "S", "Mo", "S", "S", "Mo", "S", "S", "Mo", "S", "S", "Mo", "S", "S", "Mo", "S", "S", "Mo", "S", "S", "Mo", "S", "S", "Mo", "S", "S", "Si", "Si", "Si", "Si", "Si", "Si", "Si", "Si", "Si", "Ni", "Ni", "Ni", "Ni", "Ni", "Ni", "Ni", "Ni", "Ni", "Si", "Si", "Si", "Si", "Si", "Si", "Si", "Si", "Si", "Si", "Si", "Si", "Si", "Si", "Si", "Si", "Si", "Si", "Ni", "Ni", "Ni", "Ni", "Ni", "Ni", "Ni", "Ni", "Ni", "Si", "Si", "Si", "Si", "Si", "Si", "Si", "Si", "Si", "Si", "Si", "Si", "Si", "Si", "Si", "Si", "Si", "Si", "Ni", "Ni", "Ni", "Ni", "Ni", "Ni", "Ni", "Ni", "Ni", "Si", "Si", "Si", "Si", "Si", "Si", "Si", "Si", "Si", "Si", "Si", "Si", "Si", "Si", "Si", "Si", "Si", "Si", "Ni", "Ni", "Ni", "Ni", "Ni", "Ni", "Ni", "Ni", "Ni", "Si", "Si", "Si", "Si", "Si", "Si", "Si", "Si", "Si"], "positions_A": [[-10.05, 1.058, 22.471], [-10.049, 2.892, 24.03], [-10.056, 2.889, 20.918], [-11.638, 3.808, 22.477], [-11.633, 5.642, 24.034], [-11.648, 5.642, 20.923], [-13.228, 6.555, 22.482], [-13.226, 8.39, 24.034], [-13.228, 8.383, 20.921], [-8.465, 3.805, 22.467], [-8.467, 5.639, 24.025], [-8.463, 5.636, 20.912], [-10.052, 6.554, 22.464], [-10.053, 8.38, 24.031], [-10.046, 8.393, 20.919], [-11.639, 9.299, 22.473], [-11.643, 11.13, 24.035], [-11.631, 11.129, 20.922], [-6.879, 6.554, 22.466], [-6.878, 8.38, 24.035], [-6.871, 8.394, 20.923], [-8.463, 9.301, 22.48], [-8.469, 11.128, 24.049], [-8.458, 11.136, 20.939], [-10.051, 12.045, 22.485], [-10.059, 13.883, 24.038], [-10.046, 13.869, 20.927], [-3.708, 6.555, 22.472], [-3.705, 8.385, 24.033], [-3.707, 8.39, 20.918], [-5.291, 9.303, 22.48], [-5.287, 11.132, 24.046], [-5.298, 11.14, 20.936], [-6.88, 12.049, 22.497], [-6.881, 13.886, 24.049], [-6.883, 13.875, 20.939], [-8.467, 14.794, 22.483], [-8.469, 16.632, 24.032], [-8.462, 16.622, 20.92], [-2.117, 7.329, 17.765], [-4.762, 4.585, 17.76], [-1.058, 3.668, 17.758], [-7.406, 1.834, 17.759], [-3.701, 0.918, 17.743], [0.003, 0.002, 17.763], [-6.348, -1.834, 17.761], [-5.817, 8.241, 17.763], [-8.461, 5.498, 17.758], [-3.174, 3.056, 17.002], [-5.824, 0.302, 17.002], [-2.114, -0.615, 17.001], [-8.465, -2.444, 16.999], [-4.766, -3.363, 16.999], [-4.233, 6.718, 16.998], [-7.4, -6.106, 17.0], [-6.88, 3.974, 17.0], [-9.519, 1.22, 16.998], [-2.649, 5.193, 16.295], [-5.292, 2.444, 16.299], [-1.588, 1.526, 16.298], [-7.937, -0.308, 16.294], [-4.232, -1.222, 16.298], [-3.701, 8.852, 16.294], [-6.88, -3.967, 16.296], [-6.345, 6.109, 16.295], [-8.99, 3.354, 16.295], [-9.517, 1.221, 14.712], [-4.23, 6.716, 14.712], [-8.46, -2.442, 14.712], [-6.873, 3.968, 14.712], [-3.172, 3.052, 14.712], [-7.402, -6.105, 14.712], [-5.816, 0.305, 14.712], [-2.115, -0.61, 14.712], [-4.758, -3.358, 14.712], [-2.644, 5.189, 13.924], [-5.287, 2.442, 13.924], [-1.586, 1.526, 13.924], [-7.931, -0.305, 13.924], [-4.23, -1.221, 13.924], [-3.701, 8.852, 13.924], [-6.873, -3.968, 13.924], [-6.345, 6.105, 13.924], [-8.988, 3.358, 13.924], [-2.115, 7.326, 13.17], [-4.758, 4.579, 13.17], [-1.057, 3.663, 13.17], [-7.402, 1.832, 13.17], [-3.701, 0.916, 13.17], [0.0, 0.0, 13.17], [-6.345, -1.832, 13.17], [-5.816, 8.242, 13.17], [-8.46, 5.495, 13.17], [-8.988, 3.358, 11.602], [-3.701, 8.852, 11.602], [-7.931, -0.305, 11.602], [-6.345, 6.105, 11.602], [-2.644, 5.189, 11.602], [-6.873, -3.968, 11.602], [-5.287, 2.442, 11.602], [-1.586, 1.526, 11.602], [-4.23, -1.221, 11.602], [-2.115, 7.326, 10.851], [-4.758, 4.579, 10.851], [-1.057, 3.663, 10.851], [-7.402, 1.832, 10.851], [-3.701, 0.916, 10.851], [0.0, 0.0, 10.851], [-6.345, -1.832, 10.851], [-5.816, 8.242, 10.851], [-8.46, 5.495, 10.851], [-9.517, 1.221, 10.054], [-4.23, 6.716, 10.054], [-8.46, -2.442, 10.054], [-6.873, 3.968, 10.054], [-3.172, 3.052, 10.054], [-7.402, -6.105, 10.054], [-5.816, 0.305, 10.054], [-2.115, -0.61, 10.054], [-4.758, -3.358, 10.054], [-5.287, -5.495, 8.478], [-7.931, -8.242, 8.478], [-7.402, 1.832, 8.478], [-2.644, -2.747, 8.478], [-2.115, 7.326, 8.478], [-6.345, -1.832, 8.478], [-4.758, 4.579, 8.478], [-8.988, -4.579, 8.478], [-3.701, 0.916, 8.478], [-9.517, 1.221, 7.759], [-4.23, 6.716, 7.759], [-8.46, -2.442, 7.759], [-6.873, 3.968, 7.759], [-3.172, 3.052, 7.759], [-7.402, -6.105, 7.759], [-5.816, 0.305, 7.759], [-2.115, -0.61, 7.759], [-4.758, -3.358, 7.759], [-8.988, 3.358, 7.0], [-3.701, 8.852, 7.0], [-7.931, -0.305, 7.0], [-6.345, 6.105, 7.0], [-2.644, 5.189, 7.0], [-6.873, -3.968, 7.0], [-5.287, 2.442, 7.0], [-1.586, 1.526, 7.0], [-4.23, -1.221, 7.0]]}, "structure_after_dft": {"cell_A": [[-3.172, 10.989, 0.0], [-7.931, -8.242, 0.0], [0.0, 0.0, 31.049]], "symbols": ["Mo", "S", "S", "Mo", "S", "S", "Mo", "S", "S", "Mo", "S", "S", "Mo", "S", "S", "Mo", "S", "S", "Mo", "S", "S", "Mo", "S", "S", "Mo", "S", "S", "Mo", "S", "S", "Mo", "S", "S", "Mo", "S", "S", "Mo", "S", "S", "Si", "Si", "Si", "Si", "Si", "Si", "Si", "Si", "Si", "Ni", "Ni", "Ni", "Ni", "Ni", "Ni", "Ni", "Ni", "Ni", "Si", "Si", "Si", "Si", "Si", "Si", "Si", "Si", "Si", "Si", "Si", "Si", "Si", "Si", "Si", "Si", "Si", "Si", "Ni", "Ni", "Ni", "Ni", "Ni", "Ni", "Ni", "Ni", "Ni", "Si", "Si", "Si", "Si", "Si", "Si", "Si", "Si", "Si", "Si", "Si", "Si", "Si", "Si", "Si", "Si", "Si", "Si", "Ni", "Ni", "Ni", "Ni", "Ni", "Ni", "Ni", "Ni", "Ni", "Si", "Si", "Si", "Si", "Si", "Si", "Si", "Si", "Si", "Si", "Si", "Si", "Si", "Si", "Si", "Si", "Si", "Si", "Ni", "Ni", "Ni", "Ni", "Ni", "Ni", "Ni", "Ni", "Ni", "Si", "Si", "Si", "Si", "Si", "Si", "Si", "Si", "Si"], "positions_A": [[-10.044, 1.06, 22.341], [-10.043, 2.884, 23.911], [-10.044, 2.899, 20.796], [-11.633, 3.807, 22.365], [-11.636, 5.64, 23.921], [-11.642, 5.638, 20.81], [-13.226, 6.555, 22.364], [-13.227, 8.395, 23.904], [-13.229, 8.378, 20.784], [-8.458, 3.807, 22.363], [-8.462, 5.642, 23.918], [-8.462, 5.641, 20.811], [-10.053, 6.555, 22.364], [-10.059, 8.388, 23.915], [-10.045, 8.384, 20.801], [-11.639, 9.3, 22.345], [-11.641, 11.128, 23.904], [-11.623, 11.132, 20.784], [-6.877, 6.563, 22.361], [-6.873, 8.391, 23.919], [-6.879, 8.399, 20.806], [-8.466, 9.306, 22.369], [-8.467, 11.133, 23.93], [-8.456, 11.137, 20.816], [-10.047, 12.048, 22.366], [-10.049, 13.882, 23.923], [-10.041, 13.878, 20.811], [-3.707, 6.561, 22.341], [-3.697, 8.388, 23.9], [-3.707, 8.398, 20.778], [-5.288, 9.309, 22.358], [-5.283, 11.132, 23.926], [-5.294, 11.145, 20.81], [-6.877, 12.052, 22.381], [-6.877, 13.888, 23.93], [-6.882, 13.876, 20.815], [-8.462, 14.801, 22.369], [-8.459, 16.641, 23.912], [-8.471, 16.628, 20.796], [-2.114, 7.328, 17.767], [-4.759, 4.584, 17.756], [-1.053, 3.67, 17.755], [-7.408, 1.831, 17.756], [-3.698, 0.916, 17.747], [0.004, 0.0, 17.759], [-6.344, -1.835, 17.755], [-5.81, 8.238, 17.759], [-8.459, 5.496, 17.755], [-3.166, 3.057, 17.032], [-5.82, 0.307, 17.032], [-2.112, -0.617, 17.032], [-8.457, -2.438, 17.03], [-4.758, -3.36, 17.031], [-4.225, 6.716, 17.03], [-7.398, -6.104, 17.031], [-6.874, 3.973, 17.032], [-9.52, 1.222, 17.03], [-2.64, 5.194, 16.337], [-5.286, 2.444, 16.344], [-1.583, 1.525, 16.343], [-7.934, -0.303, 16.337], [-4.229, -1.222, 16.343], [-3.698, 8.85, 16.336], [-6.874, -3.966, 16.34], [-6.34, 6.107, 16.34], [-8.988, 3.356, 16.34], [-9.517, 1.221, 14.753], [-4.23, 6.716, 14.753], [-8.46, -2.442, 14.753], [-6.873, 3.968, 14.753], [-3.172, 3.052, 14.753], [-7.402, -6.105, 14.753], [-5.816, 0.305, 14.753], [-2.115, -0.61, 14.753], [-4.758, -3.358, 14.753], [-2.644, 5.189, 13.972], [-5.287, 2.442, 13.972], [-1.586, 1.526, 13.972], [-7.931, -0.305, 13.972], [-4.23, -1.221, 13.972], [-3.701, 8.852, 13.972], [-6.873, -3.968, 13.972], [-6.345, 6.105, 13.972], [-8.988, 3.358, 13.972], [-2.115, 7.326, 13.201], [-4.758, 4.579, 13.201], [-1.057, 3.663, 13.201], [-7.402, 1.832, 13.201], [-3.701, 0.916, 13.201], [0.0, 0.0, 13.201], [-6.345, -1.832, 13.201], [-5.816, 8.242, 13.201], [-8.46, 5.495, 13.201], [-8.988, 3.358, 11.65], [-3.701, 8.852, 11.65], [-7.931, -0.305, 11.65], [-6.345, 6.105, 11.65], [-2.644, 5.189, 11.65], [-6.873, -3.968, 11.65], [-5.287, 2.442, 11.65], [-1.586, 1.526, 11.65], [-4.23, -1.221, 11.65], [-2.115, 7.326, 10.871], [-4.758, 4.579, 10.871], [-1.057, 3.663, 10.871], [-7.402, 1.832, 10.871], [-3.701, 0.916, 10.871], [0.0, 0.0, 10.871], [-6.345, -1.832, 10.871], [-5.816, 8.242, 10.871], [-8.46, 5.495, 10.871], [-9.517, 1.221, 10.099], [-4.23, 6.716, 10.099], [-8.46, -2.442, 10.099], [-6.873, 3.968, 10.099], [-3.172, 3.052, 10.099], [-7.402, -6.105, 10.099], [-5.816, 0.305, 10.099], [-2.115, -0.61, 10.099], [-4.758, -3.358, 10.099], [-5.287, -5.495, 8.513], [-7.931, -8.242, 8.513], [-7.402, 1.832, 8.513], [-2.644, -2.747, 8.513], [-2.115, 7.326, 8.513], [-6.345, -1.832, 8.513], [-4.758, 4.579, 8.513], [-8.988, -4.579, 8.513], [-3.701, 0.916, 8.513], [-9.517, 1.221, 7.815], [-4.23, 6.716, 7.815], [-8.46, -2.442, 7.815], [-6.873, 3.968, 7.815], [-3.172, 3.052, 7.815], [-7.402, -6.105, 7.815], [-5.816, 0.305, 7.815], [-2.115, -0.61, 7.815], [-4.758, -3.358, 7.815], [-8.988, 3.358, 7.106], [-3.701, 8.852, 7.106], [-7.931, -0.305, 7.106], [-6.345, 6.105, 7.106], [-2.644, 5.189, 7.106], [-6.873, -3.968, 7.106], [-5.287, 2.442, 7.106], [-1.586, 1.526, 7.106], [-4.23, -1.221, 7.106]]}}], "run_times": ["starting structure from the learned potential PET-MAD, 2 runs (120 to 147 atoms): 48 to 57 s each on 16 vCPUs (AMD EPYC).", "r²SCAN+rVV10 relaxation in our DFT code, 2 runs (120 to 147 atoms): 402 to 589 s each on 60 vCPUs (AMD EPYC).", "r²SCAN+rVV10 single point in our DFT code, 2 runs (120 to 147 atoms): 195 to 272 s each on 60 vCPUs (AMD EPYC).", "r²SCAN+rVV10 single points on the whole and its two parts in our DFT code, 2 runs (120 to 147 atoms): 134 to 243 s each on 60 vCPUs (AMD EPYC)."]}